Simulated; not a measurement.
{"formula": "La4CuGa", "space_group": "P2_1/m", "property": "plasma frequency and Fermi velocity", "method": {"name": "r²SCAN", "program": "The DFT code and BoltzTraP2 26.3.1", "known_error": "In our tests on 28 metals, its plasma frequencies missed the measured ones by 13% in the median and were mostly too high, most of all in the magnets Fe and FeSn, at 1.7 and 2.6 times the measured."}, "notes": ["BoltzTraP2 interpolated the bands from 3554 irreducible k-points. The sums over the Fermi surface are at 300 K, without spin–orbit coupling. The plasma frequency is Drude's, unscreened. All electrons are taken to have one mean free path λ, which isn't calculated. Correlations that make electrons heavier are left out."], "structure": {"cell": {"a": 5.344, "b": 7.369, "c": 8.881, "beta": 98.98}, "sites": [["La", "2e", 0.1664, 0.25, 0.0501], ["La", "2e", 0.791, 0.25, 0.6192], ["La", "4f", 0.3282, 0.5201, 0.7197], ["Cu", "2e", 0.649, 0.25, 0.9455], ["Ga", "2e", 0.2252, 0.25, 0.4126]], "relaxed_in": "r²SCAN", "starting_structure": "a calculated one from the Alexandria database"}, "values": {"plasma_frequency_eV": 2.34, "rms_fermi_velocity_1e5_m_per_s": 2.62, "resistivity_times_mean_free_path_1e-16_ohm_m2": 25.3, "lowest_plasma_frequency_eV": 2.29, "highest_plasma_frequency_eV": 2.44, "resistivity_times_mean_free_path_along_best_axis_1e-16_ohm_m2": 23.5, "resistivity_times_mean_free_path_along_worst_axis_1e-16_ohm_m2": 26.6}, "ground_state": {"method": "r²SCAN", "program": "dft", "energy_above_hull_meV_per_atom": 45, "magnetic_order": "none"}, "notes_on_the_results": {"notes": ["The plasma frequency is 2.44 eV at 8° from the normal to the bc plane, 2.30 along b and 2.29 at 8° from c, with a root mean square of 2.34. On their own k-mesh, these sums have 0.88 states per eV and atom at the Fermi level.", "The resistivity times λ is 23.5 × 10⁻¹⁶ Ω m² at 8° from the normal to the bc plane, 26.0 at 8° from c and 26.6 along b, with a harmonic mean of 25.3."]}, "run_times": {"this_property": ["r²SCAN single point with band energies, 11 runs (12 atoms, 144 k-points): from 15 s (bands at 73 k-points) to 93 s (bands at 1,185 k-points) on 16 vCPUs, summing to 8.8 min.", "BoltzTraP2, band interpolation and Boltzmann transport, 4 runs (12 atoms): from 2 s (9 bands, 73 irreducible k-points) to 8 s (10 bands, 1,255 irreducible k-points) on 4 vCPUs (Intel Xeon), summing to 15 s.", "BoltzTraP2, band interpolation and Boltzmann transport (12 atoms, 10 bands, 3,554 irreducible k-points): 24 s on 32 vCPUs (AMD EPYC).", "Together these used 2.6 vCPU-hours."]}}